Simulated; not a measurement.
{"material": "amorphous SiO₂/largely crystalline HfO₂ with an oxide layer of Be", "family": "dipole layers between amorphous silica and largely crystalline hafnia", "design": {"dopant": "Be", "codopant": null, "share": 50}, "added_cations_1e14_per_cm2": {"Be": 7.26}, "method": "Learned potentials made this structure. NEP89 quenched the two films, and PET-MAD relaxed them, and then, with every mass set to 25 u, melted the middle of the stack at 5000 K, held it at 3200 K for 4.5 ps, cooled it to 1400 K in 9 ps and then to 100 K, and relaxed it. r²SCAN at 500 eV (PAW, Γ point, dipole correction) then relaxed it for up to 12 steps, towards 0.12 eV/Å. Atoms tagged 0 stayed where the potentials put them, and those tagged 2 moved as one body. The undoped stacks' and crystalline oxides' values were calculated beforehand in the DFT code, with the same PAW files. A threshold shift is the vacuum step of a blank, which is the same stack with a layer of HfO₂, less this stack's.", "check_against_measurements": "This method missed its check: for six elements, differences between mean shifts were 0.32 V off, where 0.25 was allowed and predicting no change gives 0.44. That supports a large change's direction, and not its size. The other quantities are unchecked. No measured shift was compared for Be.", "limits": "There is no silicon channel, gate metal or fixed charge, and the layer was put at the interface by hand. The potentials have no explicit long-range electrostatics. PET-MAD's energies favour large dipoles more than r²SCAN's do, so it probably exaggerates differences between layers. The slab's free faces can set its gap. The melt's height is fixed by an assumed volume for each oxide, which the added thickness mostly repeats.", "note": "This is one small glass. Its step scatters from glass to glass by 0.6 to 1.2 V, depending on the layer, so only the mean of many is a prediction. A state's shares are as the DFT code divides it among the atoms, and another division would give other shares.", "zero_of_the_shifts": "The blank only adds HfO₂ to HfO₂, which should shift nothing, yet its vacuum step lies 0.26 ± 0.05 V from that of the stack with no layer, for an unknown cause. So the zero of these shifts is unsure by about that much, and those from the blank were mostly more negative than the measured ones.", "threshold_shift_of_all_cells_V": {"mean": 0.151, "standard_error": 0.078, "cells": 127, "mean_from_the_stack_with_no_layer": 0.411}, "r2SCAN": {"vacuum_step_hafnia_less_silica_eV": -1.269, "slab_gap_eV": 4.522, "highest_filled_state_shares": {"O": 0.93, "Si": 0.04, "Hf": 0.0, "Be": 0.03}, "lowest_empty_state_shares": {"O": 0.4, "Si": 0.0, "Hf": 0.6, "Be": 0.0}, "threshold_shift_V": 0.271, "largest_force_left_eV_per_angstrom": 0.12, "dopants": {"Be": {"effective_coordination_number": 3.01, "oxygen_bond_angstrom": 1.563, "share_of_its_oxygens_on_Si": 0.75, "share_of_its_oxygens_on_Hf": 0.35}}, "Si_O_Si_bridges": 40, "oxygens_on_one_Si": 16, "O_O_bonds": 0}, "structure_from_the_learned_potentials": {"cell_angstrom": [10.5, 10.5, 28.0], "elements": "O O Si Si Si Si O Si O O O Si O O O O O O O O Si Si Si Si O O O O O O O Si O O O O O O Si O Si O O O Si Si Si Si O O Si Si Si O O O Si O O O O O O Si Si Si O O O O O O Hf O O O Hf O Hf O O Hf Hf O Hf O O O O Hf O Hf Hf O O O O O O O O O O O O O O O O Hf O O Hf Hf O Hf O O O O Hf Hf Hf O Hf Hf Hf Hf O O O O O O Hf O O O O Hf Hf O O Hf O O Be O O Be Be Be O Be O Be Be Be O O", "tags": "0100001111100111010100100100001000100110110110111110111110110001001100001121112222212221222111221122212121111112122221121212122112112221121121211111111111111111", "positions_angstrom": [[1.488, 1.186, 7.198], [3.459, 1.232, 10.327], [5.208, 3.607, 6.542], [2.001, 6.512, 8.763], [0.108, 1.765, 7.892], [2.524, 10.424, 6.972], [9.011, 2.713, 11.246], [10.083, 9.705, 12.726], [3.706, 3.105, 12.105], [2.864, 9.607, 14.823], [6.104, 4.13, 12.529], [10.142, 4.735, 8.192], [2.964, 9.984, 8.491], [0.5, 10.304, 13.875], [5.151, 9.62, 10.201], [8.565, 9.378, 13.246], [0.076, 7.246, 5.398], [0.776, 7.595, 16.397], [6.92, 10.474, 6.41], [2.684, 8.437, 12.398], [5.449, 0.636, 6.744], [6.545, 5.991, 6.684], [4.637, 4.465, 11.996], [3.738, 6.014, 6.407], [5.057, 3.62, 8.158], [6.89, 3.948, 10.057], [7.717, 6.801, 5.928], [5.443, 2.107, 6.065], [2.614, 6.814, 5.574], [1.752, 9.341, 6.04], [2.03, 7.186, 10.227], [5.653, 4.68, 9.222], [9.348, 0.839, 7.383], [1.266, 7.563, 7.767], [7.042, 8.563, 11.09], [9.539, 5.99, 7.372], [3.376, 6.123, 7.992], [4.997, 9.31, 12.936], [8.342, 4.226, 10.734], [9.103, 8.836, 6.513], [3.468, 9.516, 13.292], [0.228, 1.686, 9.471], [10.342, 3.314, 7.412], [9.874, 0.367, 11.591], [6.854, 3.452, 13.81], [9.23, 7.217, 6.328], [2.861, 1.799, 11.731], [7.77, 8.586, 14.396], [4.625, 5.004, 10.429], [9.248, 4.526, 9.467], [10.375, 1.779, 11.024], [4.172, 0.146, 9.369], [1.542, 7.528, 11.742], [8.558, 5.289, 11.884], [9.036, 8.506, 15.558], [10.014, 6.385, 14.194], [9.945, 7.11, 15.633], [7.96, 9.428, 8.608], [1.279, 2.236, 11.707], [7.321, 0.703, 10.647], [6.523, 4.466, 6.116], [3.907, 4.44, 5.979], [3.986, 0.092, 6.224], [7.099, 9.753, 10.024], [1.427, 7.761, 6.15], [8.323, 10.082, 7.181], [4.031, 5.567, 12.957], [1.48, 6.105, 12.556], [5.176, 6.732, 6.217], [1.083, 5.178, 8.803], [6.45, 5.825, 8.334], [5.37, 0.556, 8.364], [7.459, 1.831, 18.517], [8.897, 6.098, 16.439], [7.528, 4.144, 20.779], [4.322, 8.294, 17.27], [2.381, 9.352, 17.045], [9.257, 5.384, 18.899], [7.528, 7.925, 22.158], [0.533, 6.678, 20.577], [4.028, 4.149, 20.789], [5.778, 5.26, 21.063], [4.026, 7.928, 22.164], [9.263, 0.261, 19.006], [5.778, 0.016, 21.071], [0.528, 4.148, 20.789], [9.278, 1.379, 22.551], [2.368, 0.168, 18.817], [2.277, 1.384, 22.558], [4.028, 2.68, 22.182], [5.778, 1.381, 22.549], [9.079, 9.538, 17.466], [7.597, 6.585, 18.282], [2.285, 5.532, 19.06], [2.278, 9.076, 22.595], [2.278, 3.828, 22.602], [7.158, 8.465, 17.863], [2.183, 2.705, 18.355], [9.274, 3.824, 22.6], [0.531, 9.402, 20.779], [4.02, 1.43, 20.596], [6.518, 5.921, 16.532], [2.276, 6.633, 22.542], [0.757, 5.075, 17.088], [7.526, 1.426, 20.593], [5.822, 3.329, 15.045], [3.963, 2.739, 16.618], [5.765, 5.731, 18.898], [7.572, 3.459, 17.166], [5.564, 4.126, 16.85], [7.582, 0.465, 17.034], [4.016, 6.678, 20.578], [5.821, 9.672, 16.998], [0.53, 7.926, 22.163], [5.78, 9.072, 22.59], [2.278, 0.022, 21.076], [7.528, 9.399, 20.772], [2.264, 1.754, 15.15], [0.496, 10.297, 17.099], [4.026, 9.403, 20.779], [3.958, 1.65, 18.498], [0.528, 2.679, 22.183], [0.646, 6.634, 18.424], [9.279, 6.629, 22.53], [0.564, 1.468, 18.404], [9.278, 5.26, 21.062], [2.278, 5.266, 21.067], [3.888, 6.58, 18.392], [5.704, 0.29, 18.861], [5.781, 3.826, 22.601], [1.792, 4.727, 14.518], [9.381, 2.694, 18.78], [5.776, 6.632, 22.529], [0.53, 1.431, 20.596], [7.528, 2.677, 22.179], [9.478, 7.884, 18.479], [7.437, 2.081, 13.217], [9.277, 9.069, 22.588], [2.19, 7.959, 18.459], [9.485, 4.035, 17.295], [9.279, 0.016, 21.072], [3.741, 5.201, 16.932], [7.526, 6.672, 20.575], [2.088, 3.682, 16.318], [0.266, 2.634, 16.636], [5.623, 2.854, 18.556], [0.714, 5.587, 13.794], [0.168, 8.377, 11.93], [4.008, 0.334, 16.785], [8.402, 5.795, 13.311], [7.499, 5.882, 15.329], [7.769, 1.59, 11.814], [7.539, 6.999, 14.102], [3.584, 1.495, 15.805], [7.92, 4.621, 14.362], [1.792, 0.489, 14.322], [2.658, 5.392, 13.39], [5.636, 8.955, 11.615], [2.935, 0.573, 12.838], [6.557, 9.264, 15.185]]}, "structure_after_r2SCAN": {"cell_angstrom": [10.5, 10.5, 28.0], "elements": "O O Si Si Si Si O Si O O O Si O O O O O O O O Si Si Si Si O O O O O O O Si O O O O O O Si O Si O O O Si Si Si Si O O Si Si Si O O O Si O O O O O O Si Si Si O O O O O O Hf O O O Hf O Hf O O Hf Hf O Hf O O O O Hf O Hf Hf O O O O O O O O O O O O O O O O Hf O O Hf Hf O Hf O O O O Hf Hf Hf O Hf Hf Hf Hf O O O O O O Hf O O O O Hf Hf O O Hf O O Be O O Be Be Be O Be O Be Be Be O O", "tags": "0100001111100111010100100100001000100110110110111110111110110001001100001121112222212221222111221122212121111112122221121212122112112221121121211111111111111111", "positions_angstrom": [[1.488, 1.186, 7.198], [3.46, 1.235, 10.316], [5.208, 3.607, 6.542], [2.001, 6.512, 8.763], [0.108, 1.765, 7.892], [2.524, 10.424, 6.972], [8.991, 2.605, 11.201], [10.053, 9.587, 12.663], [3.65, 3.078, 12.101], [2.817, 9.464, 14.737], [6.126, 3.919, 12.463], [10.142, 4.735, 8.192], [2.964, 9.984, 8.491], [0.45, 10.211, 13.806], [5.135, 9.591, 10.179], [8.543, 9.209, 13.158], [0.076, 7.246, 5.398], [0.789, 7.323, 16.258], [6.92, 10.474, 6.41], [2.718, 8.373, 12.326], [5.449, 0.636, 6.744], [6.545, 5.991, 6.684], [4.666, 4.379, 12.001], [3.738, 6.014, 6.407], [5.057, 3.62, 8.158], [6.894, 3.904, 10.004], [7.717, 6.801, 5.928], [5.443, 2.107, 6.065], [2.614, 6.814, 5.574], [1.752, 9.341, 6.04], [2.054, 7.157, 10.22], [5.653, 4.68, 9.222], [9.348, 0.839, 7.383], [1.266, 7.563, 7.767], [7.015, 8.478, 11.025], [9.539, 5.99, 7.372], [3.376, 6.123, 7.992], [5.014, 9.245, 12.9], [8.341, 4.129, 10.696], [9.103, 8.836, 6.513], [3.482, 9.443, 13.234], [0.259, 1.648, 9.465], [10.342, 3.314, 7.412], [9.855, 0.244, 11.514], [6.857, 3.244, 13.764], [9.23, 7.217, 6.328], [2.842, 1.749, 11.729], [7.78, 8.356, 14.286], [4.646, 4.979, 10.454], [9.258, 4.472, 9.454], [10.362, 1.681, 11.006], [4.172, 0.146, 9.369], [1.57, 7.446, 11.734], [8.598, 5.156, 11.859], [9.06, 8.259, 15.423], [10.012, 6.089, 14.095], [9.944, 6.85, 15.522], [7.96, 9.428, 8.608], [1.246, 2.136, 11.728], [7.277, 0.642, 10.623], [6.523, 4.466, 6.116], [3.907, 4.44, 5.979], [3.986, 0.092, 6.224], [7.065, 9.698, 9.997], [1.427, 7.761, 6.15], [8.323, 10.082, 7.181], [4.13, 5.472, 13.019], [1.572, 6.02, 12.538], [5.176, 6.732, 6.217], [1.083, 5.178, 8.803], [6.45, 5.825, 8.334], [5.37, 0.556, 8.364], [7.448, 1.55, 18.397], [8.882, 5.871, 16.334], [7.513, 3.845, 20.646], [4.304, 8.044, 17.162], [2.374, 9.094, 16.953], [9.238, 5.099, 18.766], [7.514, 7.626, 22.025], [0.518, 6.379, 20.444], [4.013, 3.851, 20.656], [5.764, 4.962, 20.929], [4.012, 7.629, 22.031], [9.248, -0.016, 18.878], [5.764, -0.283, 20.938], [0.514, 3.85, 20.655], [9.263, 1.08, 22.418], [2.366, -0.115, 18.691], [2.262, 1.085, 22.425], [4.013, 2.381, 22.049], [5.764, 1.082, 22.415], [9.068, 9.266, 17.345], [7.59, 6.327, 18.175], [2.273, 5.247, 18.921], [2.264, 8.777, 22.462], [2.263, 3.529, 22.468], [7.145, 8.198, 17.751], [2.168, 2.424, 18.243], [9.26, 3.525, 22.467], [0.516, 9.104, 20.645], [4.006, 1.132, 20.462], [6.507, 5.675, 16.435], [2.262, 6.335, 22.409], [0.717, 4.806, 16.955], [7.512, 1.127, 20.46], [5.781, 3.116, 14.951], [3.969, 2.506, 16.543], [5.745, 5.429, 18.767], [7.543, 3.166, 17.044], [5.556, 3.88, 16.78], [7.577, 0.196, 16.914], [4.002, 6.38, 20.445], [5.811, 9.41, 16.884], [0.515, 7.627, 22.03], [5.766, 8.773, 22.457], [2.264, -0.277, 20.943], [7.514, 9.1, 20.639], [2.262, 1.572, 15.088], [0.486, 10.031, 16.977], [4.012, 9.104, 20.645], [3.955, 1.384, 18.385], [0.513, 2.38, 22.05], [0.634, 6.347, 18.299], [9.265, 6.33, 22.397], [0.543, 1.204, 18.266], [9.264, 4.961, 20.929], [2.263, 4.967, 20.934], [3.872, 6.322, 18.267], [5.7, 0.006, 18.741], [5.767, 3.527, 22.468], [1.829, 4.529, 14.42], [9.369, 2.422, 18.646], [5.762, 6.333, 22.396], [0.515, 1.132, 20.463], [7.513, 2.378, 22.046], [9.469, 7.611, 18.349], [7.476, 1.882, 13.203], [9.262, 8.77, 22.455], [2.17, 7.678, 18.337], [9.448, 3.753, 17.149], [9.265, -0.283, 20.938], [3.725, 4.963, 16.804], [7.512, 6.374, 20.441], [2.087, 3.435, 16.22], [0.246, 2.369, 16.516], [5.619, 2.579, 18.476], [0.763, 5.37, 13.68], [0.175, 8.252, 11.915], [4.021, 0.095, 16.663], [8.468, 5.579, 13.297], [7.479, 5.656, 15.241], [7.783, 1.473, 11.78], [7.55, 6.769, 14.009], [3.595, 1.276, 15.715], [7.934, 4.39, 14.321], [1.756, 0.324, 14.283], [2.734, 5.288, 13.396], [5.627, 8.895, 11.569], [2.952, 0.49, 12.786], [6.565, 9.001, 15.088]]}, "run_times": ["melt and quench of 2 cells with the learned potential PET-MAD, 64 runs (160 atoms): 2,552 to 5,423 s each on 4 vCPUs (AMD EPYC, Intel Xeon).", "r²SCAN relaxation, 127 runs (160 atoms): 100 to 763 s each on 16 vCPUs (AMD EPYC, Intel Xeon).", "HSE06 single point, 4 runs (160 atoms): 381 to 795 s each on 16 vCPUs (AMD EPYC, Intel Xeon)."]}